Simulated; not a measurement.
{"material": "Nb₃Au on diamond(001)", "family": "contacts to diamond", "design": {"semiconductor": "diamond", "face": "(001)", "contact": "Nb3Au", "termination": null}, "name": "Nb₃Au on diamond(001)", "semiconductor": "diamond", "semiconductor_face": "(001)", "contact": "Nb3Au", "contact_structure": "relaxed from COD 1510254", "contact_space_group": "Pm-3n", "spin": "none, so any magnetic order is left out", "terminating_element": null, "segregated_element": null, "method": "Periodic cells of alternating semiconductor and contact, each with two interfaces and its own orientation of the contact, which takes the strain. The learned potential PET-MAD chose each cell's endings and arrangement. Our DFT code then relaxed all but the semiconductor's middle in r²SCAN (PAW, 480 eV). A barrier joins r²SCAN's Fermi level to the bulk's HSE06 band edges through the electrostatic potential in that middle, with spin–orbit coupling in the valence edge. It and the interface energy are means of the cell's two interfaces. The interface energy is against the bulk semiconductor and the strained contact, whose strain energy is the learned potential's, at the chemical potentials given, which are in the middle of any range that is left free, and against the pure element for any added atoms. That with no reservoir has each cell at the potentials that favour it least, of those that the two crystals allow. A relaxation has settled once its forces are under 0.12 eV/Å and the next step promises under 0.03 eV, or once they are under 0.35 eV/Å and two steps have gained under 0.03 eV.", "check_against_measurements": {"summary": "This method failed its comparison with measurements on such contacts. Against published hole barriers of 38 contacts on bare or terminated diamond, it was 0.62 eV off (root mean square), and 0.31 eV too high on average. The difference between two contacts or terminations was 0.66 eV off, which ties with the 0.67 eV of predicting none. Compounds and interface energies are unchecked. That comparison came before terminated faces were made to keep their order, and a rerun of most of those cases was no better. The calculated gap is 5.30 eV, against a measured 5.47 (as quoted by Baumann and Nemanich, Journal of Applied Physics 83, 2072, 1998). So these values are this method's, and aren't known to be a real contact's.", "properties": {}}, "notes": ["every interface is clean and at 0 K; the search lets the outer 3 to 4 Å of each crystal mix, which for a reactive metal can take up most or all of the contact, as that may be only 11 Å thick", "the search is short and can miss the lowest arrangement, and the barriers have no image lowering or band bending", "the k-mesh is shifted to leave out the zone's centre, so states at a band's very edge aren't sampled; a negative barrier means that the Fermi level lies in the band, and its size is rough", "VASP supplied the band edges' small steps from the k-mesh to the true extrema, and the spin–orbit shift"], "electron_barrier_eV": 3.79, "hole_barrier_eV": 1.5, "hse06_band_gap_eV": 5.3, "interface_energy_J_per_m2": 3.31, "interface_energy_with_no_reservoir_J_per_m2": 3.39, "values_are": "means over the cells", "cells_without_a_result": 0, "barrier_standard_error_eV": 0.1, "barrier_standard_error_is": "from the 0.14 eV by which such a contact's cells usually scatter", "chemical_potentials_against_the_elements_eV": {"C": 0.0, "Nb": -0.09, "Au": -0.26}, "cells": [{"contact_face": "(100)", "contact_strains_percent": [-3.5, -3.5], "area_angstrom2": 25.4, "formula": "C88Au5Nb16", "electron_barrier_eV": 3.73, "hole_barrier_eV": 1.56, "interface_energy_J_per_m2": 3.0, "k_mesh": [6, 6, 1], "largest_force_eV_per_angstrom": 0.233, "relaxation_settled": true, "thickest_mixed_layer_angstrom": 0.0, "contact_atoms": 21, "contact_atoms_over_3.6_angstrom_from_the_semiconductors": 13, "structure_from_the_learned_potential": {"lattice_angstrom": [[5.035, 0.0, 0.0], [0.0, 5.035, 0.0], [1.26, -0.008, 34.049]], "species": ["Nb", "Au", "Nb", "Nb", "Nb", "C", "C", "C", "C", "C", "C", "C", "C", "C", "C", "C", "C", "C", "C", "C", "C", "C", "C", "C", "C", "C", "C", "C", "C", "C", "C", "C", "C", "C", "C", "C", "C", "C", "C", "C", "C", "C", "C", "C", "C", "C", "C", "C", "C", "C", "C", "C", "C", "C", "C", "C", "C", "C", "C", "C", "C", "C", "C", "C", "C", "C", "C", "C", "C", "C", "C", "C", "C", "C", "C", "C", "C", "C", "C", "C", "C", "C", "C", "C", "C", "C", "C", "C", "C", "C", "C", "C", "C", "Nb", "Nb", "Nb", "Au", "Nb", "Au", "Nb", "Nb", "Nb", "Nb", "Nb", "Au", "Nb", "Au", "Nb", "Nb"], "cartesian_positions_angstrom": [[1.252, 0.007, -13.48], [3.77, 0.004, -12.278], [2.496, 2.524, -11.922], [0.004, 2.524, -11.918], [1.253, 0.007, -10.838], [2.507, 3.354, -9.75], [-0.008, 1.684, -9.752], [-0.01, 3.36, -9.752], [2.505, 1.684, -9.752], [3.766, 3.697, -8.945], [3.766, 1.346, -8.948], [1.249, 3.681, -8.894], [1.248, 1.356, -8.893], [3.771, 0.005, -8.108], [1.253, 0.001, -8.057], [3.77, 2.52, -7.944], [1.253, 2.518, -7.907], [2.514, 0.001, -7.165], [5.027, 0.001, -7.164], [2.518, 2.517, -7.072], [-0.014, 2.522, -7.074], [-0.006, 1.252, -6.229], [2.518, 1.247, -6.227], [2.516, 3.789, -6.227], [5.032, 3.788, -6.224], [1.257, 3.794, -5.334], [1.256, 1.246, -5.34], [3.775, 1.242, -5.338], [3.773, 3.793, -5.338], [1.258, 2.518, -4.457], [3.778, 2.517, -4.456], [1.26, 0.005, -4.443], [3.776, -0.0, -4.44], [2.518, 2.518, -3.561], [2.518, 0.0, -3.561], [0.0, 2.518, -3.561], [0.0, 0.0, -3.561], [2.518, 3.777, -2.67], [2.518, 1.259, -2.67], [0.0, 3.777, -2.67], [0.0, 1.259, -2.67], [3.777, 1.259, -1.78], [3.777, 3.777, -1.78], [1.259, 1.259, -1.78], [1.259, 3.777, -1.78], [3.777, 2.518, -0.89], [3.777, 5.036, -0.89], [1.259, 2.518, -0.89], [1.259, 5.036, -0.89], [0.0, 0.0, 0.0], [0.0, 2.518, 0.0], [2.518, 0.0, 0.0], [2.518, 2.518, 0.0], [0.0, 1.259, 0.89], [0.0, 3.777, 0.89], [2.518, 1.259, 0.89], [2.518, 3.777, 0.89], [1.259, 3.777, 1.78], [1.259, 1.259, 1.78], [3.777, 3.777, 1.78], [3.777, 1.259, 1.78], [1.259, 0.0, 2.67], [1.259, 2.518, 2.67], [3.777, 0.0, 2.67], [3.777, 2.518, 2.67], [2.518, 2.518, 3.561], [2.518, 0.0, 3.561], [5.036, 2.518, 3.561], [5.036, 0.0, 3.561], [0.002, 1.246, 4.446], [0.001, 3.788, 4.446], [2.519, 3.79, 4.447], [2.517, 1.246, 4.45], [1.254, 1.243, 5.339], [3.781, 1.246, 5.336], [1.258, 3.793, 5.333], [3.781, 3.788, 5.336], [3.782, 2.516, 6.178], [1.253, 2.519, 6.175], [1.252, -0.002, 6.281], [3.783, 5.035, 6.275], [2.515, 2.52, 7.012], [0.001, 2.521, 7.04], [2.52, 5.036, 7.169], [-0.001, 5.041, 7.229], [2.516, 3.68, 8.002], [2.516, 1.357, 8.001], [0.001, 1.358, 8.052], [0.001, 3.688, 8.049], [3.774, 1.686, 8.859], [1.258, 3.357, 8.862], [3.777, 3.356, 8.86], [1.261, 1.687, 8.86], [2.517, 5.04, 9.95], [1.266, 2.519, 11.033], [3.761, 2.52, 11.032], [-0.002, 5.038, 11.377], [2.516, 5.034, 12.583], [2.516, 2.514, 13.815], [5.032, 1.252, 13.969], [5.035, 3.79, 13.96], [2.519, 5.033, 15.201], [1.277, 2.513, 16.573], [3.758, 2.514, 16.58], [0.002, 5.031, 16.58], [2.518, 5.036, 17.956], [2.511, 2.517, 19.34], [5.028, 1.249, 19.197], [5.031, 3.786, 19.193]]}, "structure_relaxed_in_r2scan": {"lattice_angstrom": [[5.035, 0.0, 0.0], [0.0, 5.035, 0.0], [1.217, -0.006, 34.245]], "species": ["Nb", "Au", "Nb", "Nb", "Nb", "C", "C", "C", "C", "C", "C", "C", "C", "C", "C", "C", "C", "C", "C", "C", "C", "C", "C", "C", "C", "C", "C", "C", "C", "C", "C", "C", "C", "C", "C", "C", "C", "C", "C", "C", "C", "C", "C", "C", "C", "C", "C", "C", "C", "C", "C", "C", "C", "C", "C", "C", "C", "C", "C", "C", "C", "C", "C", "C", "C", "C", "C", "C", "C", "C", "C", "C", "C", "C", "C", "C", "C", "C", "C", "C", "C", "C", "C", "C", "C", "C", "C", "C", "C", "C", "C", "C", "C", "Nb", "Nb", "Nb", "Au", "Nb", "Au", "Nb", "Nb", "Nb", "Nb", "Nb", "Au", "Nb", "Au", "Nb", "Nb"], "cartesian_positions_angstrom": [[1.268, 0.0, -13.5], [3.785, -0.001, -12.406], [2.478, 2.517, -11.976], [0.054, 2.517, -11.973], [1.266, -0.0, -10.888], [2.516, 3.335, -9.756], [0.014, 1.698, -9.755], [0.018, 3.335, -9.756], [2.518, 1.698, -9.755], [3.784, 3.684, -8.956], [3.784, 1.348, -8.949], [1.267, 3.674, -8.891], [1.266, 1.363, -8.893], [3.784, -0.004, -8.125], [1.266, 0.001, -8.075], [3.782, 2.52, -7.94], [1.262, 2.517, -7.903], [2.531, -0.002, -7.174], [5.037, 0.001, -7.175], [2.528, 2.52, -7.072], [-0.001, 2.519, -7.069], [-0.002, 1.247, -6.23], [2.521, 1.247, -6.234], [2.526, 3.789, -6.228], [5.03, 3.791, -6.229], [1.26, 3.79, -5.342], [1.261, 1.24, -5.342], [3.776, 1.242, -5.343], [3.779, 3.791, -5.334], [1.259, 2.515, -4.457], [3.776, 2.513, -4.455], [1.258, -0.002, -4.445], [3.777, 0.002, -4.443], [2.518, 2.518, -3.561], [2.518, 0.0, -3.561], [0.0, 2.518, -3.561], [0.0, 0.0, -3.561], [2.518, 3.777, -2.67], [2.518, 1.259, -2.67], [0.0, 3.777, -2.67], [0.0, 1.259, -2.67], [3.777, 1.259, -1.78], [3.777, 3.777, -1.78], [1.259, 1.259, -1.78], [1.259, 3.777, -1.78], [3.777, 2.518, -0.89], [3.777, 5.036, -0.89], [1.259, 2.518, -0.89], [1.259, 5.036, -0.89], [0.0, 0.0, 0.0], [0.0, 2.518, 0.0], [2.518, 0.0, 0.0], [2.518, 2.518, 0.0], [0.0, 1.259, 0.89], [0.0, 3.777, 0.89], [2.518, 1.259, 0.89], [2.518, 3.777, 0.89], [1.259, 3.777, 1.78], [1.259, 1.259, 1.78], [3.777, 3.777, 1.78], [3.777, 1.259, 1.78], [1.259, 0.0, 2.67], [1.259, 2.518, 2.67], [3.777, 0.0, 2.67], [3.777, 2.518, 2.67], [2.518, 2.518, 3.561], [2.518, 0.0, 3.561], [5.036, 2.518, 3.561], [5.036, 0.0, 3.561], [-0.002, 1.247, 4.451], [0.003, 3.789, 4.451], [2.517, 3.791, 4.451], [2.518, 1.244, 4.452], [1.254, 1.245, 5.341], [3.78, 1.243, 5.343], [1.257, 3.789, 5.344], [3.781, 3.79, 5.339], [3.788, 2.518, 6.179], [1.253, 2.516, 6.182], [1.254, 0.0, 6.288], [3.785, 5.032, 6.289], [2.521, 2.518, 7.01], [0.001, 2.518, 7.053], [2.519, 5.034, 7.187], [0.002, 5.039, 7.239], [2.516, 3.671, 8.004], [2.519, 1.363, 8.001], [0.002, 1.352, 8.066], [-0.002, 3.687, 8.062], [3.769, 1.7, 8.867], [1.263, 3.339, 8.868], [3.769, 3.337, 8.867], [1.27, 1.702, 8.867], [2.518, 5.036, 9.999], [1.306, 2.518, 11.088], [3.73, 2.518, 11.084], [-0.001, 5.037, 11.516], [2.516, 5.035, 12.611], [2.522, 2.516, 13.84], [5.036, 1.24, 14.118], [5.036, 3.794, 14.113], [2.511, 5.032, 15.257], [1.256, 2.514, 16.649], [3.747, 2.514, 16.705], [-0.017, 5.031, 16.678], [2.491, 5.031, 18.099], [2.48, 2.513, 19.515], [5.002, 1.234, 19.241], [5.002, 3.79, 19.237]]}}, {"contact_face": "(110)", "contact_strains_percent": [2.4, -3.5], "area_angstrom2": 38.0, "formula": "C121Au6Nb25", "electron_barrier_eV": 3.85, "hole_barrier_eV": 1.44, "interface_energy_J_per_m2": 3.61, "rough_electron_barriers_at_the_semiconductors_upper_and_lower_faces_from_the_field_in_its_middle_eV": [3.79, 3.92], "k_mesh": [6, 4, 1], "largest_force_eV_per_angstrom": 0.254, "relaxation_settled": true, "thickest_mixed_layer_angstrom": 0.3, "contact_atoms": 31, "contact_atoms_over_3.6_angstrom_from_the_semiconductors": 18, "structure_from_the_learned_potential": {"lattice_angstrom": [[5.035, 0.0, 0.0], [0.0, 7.553, 0.0], [0.007, -2.828, 32.603]], "species": ["Au", "Au", "Nb", "Nb", "Nb", "Nb", "C", "Nb", "Nb", "C", "C", "C", "C", "C", "C", "C", "C", "C", "C", "C", "C", "C", "C", "C", "C", "C", "C", "C", "C", "C", "C", "C", "C", "C", "C", "C", "C", "C", "C", "C", "C", "C", "C", "C", "C", "C", "C", "C", "C", "C", "C", "C", "C", "C", "C", "C", "C", "C", "C", "C", "C", "C", "C", "C", "C", "C", "C", "C", "C", "C", "C", "C", "C", "C", "C", "C", "C", "C", "C", "C", "C", "C", "C", "C", "C", "C", "C", "C", "C", "C", "C", "C", "C", "C", "C", "C", "C", "C", "C", "C", "C", "C", "C", "C", "C", "C", "C", "C", "C", "C", "C", "C", "C", "C", "C", "C", "C", "C", "C", "C", "C", "C", "C", "C", "C", "C", "C", "C", "C", "Nb", "Nb", "Nb", "Nb", "Nb", "Nb", "Nb", "Au", "Au", "Nb", "Nb", "Nb", "Nb", "Nb", "Nb", "Au", "Au", "Nb", "Nb", "Nb", "Nb", "Nb", "Nb"], "cartesian_positions_angstrom": [[2.507, 4.438, -12.023], [5.052, 0.607, -12.031], [0.039, 3.396, -11.028], [2.477, 1.651, -11.047], [1.261, 6.298, -10.142], [3.778, 6.31, -10.146], [3.765, 2.503, -9.519], [2.396, 4.019, -9.219], [0.152, 1.042, -9.225], [3.775, 2.527, -8.047], [1.258, 2.527, -8.046], [3.78, 7.121, -7.953], [3.776, 5.483, -7.954], [1.237, 5.5, -7.933], [1.276, 7.096, -7.932], [0.013, 2.581, -7.192], [2.505, 2.468, -7.192], [5.028, 5.146, -7.133], [2.522, 7.452, -7.131], [2.514, 5.131, -7.103], [5.038, 7.47, -7.099], [0.006, 3.833, -6.281], [2.516, 1.212, -6.283], [2.529, 3.797, -6.261], [5.037, 1.253, -6.262], [5.034, 6.298, -6.126], [2.518, 6.301, -6.122], [1.267, 3.789, -5.373], [3.783, 3.791, -5.368], [1.26, 1.247, -5.365], [3.777, 1.253, -5.377], [1.255, 6.297, -5.281], [3.78, 6.302, -5.276], [3.775, 2.52, -4.474], [1.262, 2.524, -4.472], [1.256, 0.001, -4.427], [1.26, 5.032, -4.438], [3.779, 0.016, -4.436], [3.775, 5.036, -4.431], [2.518, 0.0, -3.561], [2.518, 2.518, -3.561], [2.518, 5.036, -3.561], [0.0, 0.0, -3.561], [0.0, 2.518, -3.561], [0.0, 5.036, -3.561], [2.518, 1.259, -2.67], [2.518, 3.777, -2.67], [2.518, 6.294, -2.67], [0.0, 1.259, -2.67], [0.0, 3.777, -2.67], [5.036, 6.294, -2.67], [3.777, 6.294, -1.78], [3.777, 1.259, -1.78], [3.777, 3.777, -1.78], [1.259, 6.294, -1.78], [1.259, 1.259, -1.78], [1.259, 3.777, -1.78], [3.777, 7.553, -0.89], [3.777, 2.518, -0.89], [3.777, 5.036, -0.89], [1.259, 7.553, -0.89], [1.259, 2.518, -0.89], [1.259, 5.036, -0.89], [0.0, 5.036, 0.0], [0.0, 0.0, 0.0], [0.0, 2.518, 0.0], [2.518, 5.036, 0.0], [2.518, 0.0, 0.0], [2.518, 2.518, 0.0], [0.0, 6.294, 0.89], [0.0, 1.259, 0.89], [0.0, 3.777, 0.89], [2.518, 6.294, 0.89], [2.518, 1.259, 0.89], [2.518, 3.777, 0.89], [1.259, 3.777, 1.78], [1.259, 6.294, 1.78], [1.259, 1.259, 1.78], [3.777, 3.777, 1.78], [3.777, 6.294, 1.78], [3.777, 1.259, 1.78], [1.259, 5.036, 2.67], [1.259, 7.553, 2.67], [1.259, 2.518, 2.67], [3.777, 5.036, 2.67], [3.777, 7.553, 2.67], [3.777, 2.518, 2.67], [2.518, 2.518, 3.561], [2.518, 5.036, 3.561], [2.518, 0.0, 3.561], [5.036, 2.518, 3.561], [5.036, 5.036, 3.561], [5.036, 0.0, 3.561], [-0.0, 1.27, 4.436], [-0.007, 6.286, 4.439], [2.509, 1.271, 4.44], [2.515, 6.28, 4.446], [2.514, 3.774, 4.471], [0.001, 3.778, 4.475], [3.779, 1.273, 5.32], [1.246, 6.29, 5.325], [1.248, 1.273, 5.326], [3.78, 6.284, 5.324], [1.252, 3.774, 5.378], [3.779, 3.779, 5.372], [3.79, 0.009, 6.162], [1.249, 0.009, 6.171], [1.244, 5.049, 6.266], [3.776, 2.503, 6.262], [1.256, 2.498, 6.273], [3.785, 5.048, 6.26], [2.523, 0.019, 7.004], [5.034, 7.566, 7.037], [2.518, 5.074, 7.128], [2.518, 2.482, 7.151], [-0.009, 2.476, 7.185], [-0.003, 5.068, 7.198], [2.518, 6.419, 7.966], [2.518, 1.167, 8.023], [5.036, 6.408, 8.024], [2.522, 3.762, 8.049], [5.038, 1.17, 8.054], [5.031, 3.742, 8.093], [1.252, 6.769, 8.833], [3.784, 6.773, 8.833], [1.255, 0.806, 8.876], [3.782, 0.809, 8.873], [3.765, 3.7, 8.939], [1.27, 3.702, 8.935], [2.519, 5.24, 9.874], [2.519, 2.274, 10.203], [5.036, 4.268, 10.646], [1.244, 7.335, 11.148], [3.786, 7.337, 11.151], [5.038, 2.477, 12.331], [2.518, 4.332, 12.433], [2.517, 1.522, 13.14], [5.037, 5.428, 13.242], [5.035, 0.642, 14.155], [2.518, 6.349, 14.169], [3.777, 3.463, 15.044], [1.263, 3.47, 15.08], [5.024, 6.336, 16.032], [2.523, 0.635, 15.937], [2.526, 5.384, 16.926], [5.025, 1.565, 16.934], [5.033, 4.372, 17.839], [2.523, 2.572, 17.843], [3.784, 7.244, 18.938], [1.266, 7.259, 18.737], [5.029, 2.542, 19.69], [2.537, 4.401, 19.683]]}, "structure_relaxed_in_r2scan": {"lattice_angstrom": [[5.035, 0.0, 0.0], [0.0, 7.553, 0.0], [-0.0, -2.816, 32.621]], "species": ["Au", "Au", "Nb", "Nb", "Nb", "Nb", "C", "Nb", "Nb", "C", "C", "C", "C", "C", "C", "C", "C", "C", "C", "C", "C", "C", "C", "C", "C", "C", "C", "C", "C", "C", "C", "C", "C", "C", "C", "C", "C", "C", "C", "C", "C", "C", "C", "C", "C", "C", "C", "C", "C", "C", "C", "C", "C", "C", "C", "C", "C", "C", "C", "C", "C", "C", "C", "C", "C", "C", "C", "C", "C", "C", "C", "C", "C", "C", "C", "C", "C", "C", "C", "C", "C", "C", "C", "C", "C", "C", "C", "C", "C", "C", "C", "C", "C", "C", "C", "C", "C", "C", "C", "C", "C", "C", "C", "C", "C", "C", "C", "C", "C", "C", "C", "C", "C", "C", "C", "C", "C", "C", "C", "C", "C", "C", "C", "C", "C", "C", "C", "C", "C", "Nb", "Nb", "Nb", "Nb", "Nb", "Nb", "Nb", "Au", "Au", "Nb", "Nb", "Nb", "Nb", "Nb", "Nb", "Au", "Au", "Nb", "Nb", "Nb", "Nb", "Nb", "Nb"], "cartesian_positions_angstrom": [[2.468, 4.393, -12.071], [5.089, 0.596, -12.092], [0.001, 3.426, -11.005], [2.522, 1.588, -11.042], [1.258, 6.26, -10.118], [3.774, 6.281, -10.183], [3.759, 2.428, -9.511], [2.383, 3.974, -9.214], [0.256, 1.045, -9.282], [3.775, 2.533, -8.06], [1.25, 2.505, -8.052], [3.797, 7.117, -7.971], [3.769, 5.468, -7.964], [1.245, 5.495, -7.935], [1.277, 7.085, -7.935], [0.001, 2.57, -7.202], [2.509, 2.482, -7.2], [5.026, 5.134, -7.136], [2.53, 7.456, -7.141], [2.523, 5.143, -7.099], [5.036, 7.447, -7.104], [-0.004, 3.825, -6.285], [2.519, 1.215, -6.293], [2.521, 3.797, -6.276], [5.03, 1.244, -6.287], [5.03, 6.282, -6.126], [2.526, 6.309, -6.126], [1.257, 3.784, -5.378], [3.775, 3.792, -5.372], [1.257, 1.245, -5.384], [3.779, 1.251, -5.381], [1.26, 6.295, -5.282], [3.777, 6.302, -5.275], [3.776, 2.52, -4.476], [1.259, 2.514, -4.478], [1.256, 0.007, -4.439], [1.261, 5.026, -4.441], [3.777, 0.015, -4.435], [3.776, 5.034, -4.436], [2.518, 0.0, -3.561], [2.518, 2.518, -3.561], [2.518, 5.036, -3.561], [0.0, 0.0, -3.561], [0.0, 2.518, -3.561], [0.0, 5.036, -3.561], [2.518, 1.259, -2.67], [2.518, 3.777, -2.67], [2.518, 6.294, -2.67], [0.0, 1.259, -2.67], [0.0, 3.777, -2.67], [5.036, 6.294, -2.67], [3.777, 6.294, -1.78], [3.777, 1.259, -1.78], [3.777, 3.777, -1.78], [1.259, 6.294, -1.78], [1.259, 1.259, -1.78], [1.259, 3.777, -1.78], [3.777, 7.553, -0.89], [3.777, 2.518, -0.89], [3.777, 5.036, -0.89], [1.259, 7.553, -0.89], [1.259, 2.518, -0.89], [1.259, 5.036, -0.89], [0.0, 5.036, 0.0], [0.0, 0.0, 0.0], [0.0, 2.518, 0.0], [2.518, 5.036, 0.0], [2.518, 0.0, 0.0], [2.518, 2.518, 0.0], [0.0, 6.294, 0.89], [0.0, 1.259, 0.89], [0.0, 3.777, 0.89], [2.518, 6.294, 0.89], [2.518, 1.259, 0.89], [2.518, 3.777, 0.89], [1.259, 3.777, 1.78], [1.259, 6.294, 1.78], [1.259, 1.259, 1.78], [3.777, 3.777, 1.78], [3.777, 6.294, 1.78], [3.777, 1.259, 1.78], [1.259, 5.036, 2.67], [1.259, 7.553, 2.67], [1.259, 2.518, 2.67], [3.777, 5.036, 2.67], [3.777, 7.553, 2.67], [3.777, 2.518, 2.67], [2.518, 2.518, 3.561], [2.518, 5.036, 3.561], [2.518, 0.0, 3.561], [5.036, 2.518, 3.561], [5.036, 5.036, 3.561], [5.036, 0.0, 3.561], [0.003, 1.27, 4.438], [0.004, 6.285, 4.441], [2.519, 1.269, 4.439], [2.522, 6.284, 4.441], [2.52, 3.775, 4.474], [0.001, 3.776, 4.467], [3.782, 1.269, 5.316], [1.26, 6.284, 5.321], [1.258, 1.269, 5.318], [3.784, 6.288, 5.322], [1.253, 3.775, 5.373], [3.786, 3.771, 5.374], [3.784, 0.008, 6.163], [1.256, 0.005, 6.163], [1.25, 5.048, 6.265], [3.781, 2.494, 6.264], [1.255, 2.496, 6.262], [3.785, 5.048, 6.26], [2.52, 0.017, 7.002], [5.037, 7.563, 7.029], [2.52, 5.06, 7.134], [2.517, 2.477, 7.149], [0.001, 2.474, 7.19], [-0.002, 5.064, 7.196], [2.518, 6.415, 7.962], [2.52, 1.163, 8.01], [5.036, 6.405, 8.027], [2.517, 3.754, 8.03], [5.035, 1.163, 8.058], [5.036, 3.745, 8.091], [1.254, 6.771, 8.834], [3.783, 6.771, 8.834], [1.265, 0.811, 8.875], [3.773, 0.811, 8.878], [3.761, 3.721, 8.929], [1.275, 3.72, 8.931], [2.518, 5.229, 9.89], [2.519, 2.318, 10.286], [5.034, 4.228, 10.629], [1.278, 7.332, 11.158], [3.76, 7.334, 11.158], [5.043, 2.458, 12.36], [2.521, 4.359, 12.45], [2.519, 1.501, 13.206], [5.04, 5.435, 13.233], [5.036, 0.608, 14.166], [2.521, 6.346, 14.167], [3.777, 3.434, 15.046], [1.268, 3.445, 15.069], [5.056, 6.311, 16.04], [2.512, 0.582, 15.967], [2.565, 5.35, 16.927], [5.013, 1.544, 16.945], [5.073, 4.331, 17.803], [2.501, 2.562, 17.814], [3.786, 7.243, 18.896], [1.266, 7.225, 18.733], [5.01, 2.542, 19.697], [2.547, 4.359, 19.672]]}}], "notes_on_the_results": {"notes": ["the search could add or remove atoms at the chemical potentials given, as if from a reservoir, and the interface energy includes what that gained; had the two crystals been their only source, with pure elements left over, the same cells would give 3.39 J/m², or less if those elements reacted in turn"]}, "run_times": ["structure search with the learned potential PET-MAD, 2 runs (109 to 152 atoms): 659 to 824 s each on 16 vCPUs (Intel Xeon).", "r²SCAN relaxation in our DFT code, 2 runs (109 to 152 atoms): 351 to 374 s each on 16 vCPUs (AMD EPYC, Intel Xeon).", "r²SCAN single point in our DFT code (109 atoms): 339 s on 16 vCPUs (Intel Xeon).", "r²SCAN single point in our DFT code (152 atoms): 98 s on 16 vCPUs (AMD EPYC)."]}